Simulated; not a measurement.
{"formula": "LaZr2F11", "space_group": "Ibam", "property": "elastic stiffness", "method": {"name": "r²SCAN, from the stresses under strains of about 1% with the atoms relaxed, at 0 K", "program": "dft", "known_error": "In our tests of r²SCAN on semiconductors and insulators without moments, the bulk modulus was typically 6% from the measured one (167 crystals), and the shear modulus 4%, mostly too high (57)."}, "notes": ["The constants are the independent ones, in Voigt's notation, with x along a and y in the plane of a and b.", "The first three moduli are a polycrystal's, as Hill's means of Reuss's and Voigt's bounds, and they give the sound speeds and the Debye temperature. The hydrostatic bulk modulus is a single crystal's, in the limit of zero pressure. The minimum conductivity is Cahill's estimate of what vibrations alone would carry in the same solid fully disordered, at high temperature, and isn't the crystal's.", "An elastically stable crystal can still have unstable vibrations.", "The remaining notes are on the crystal's structure and ground state.", "The gap of a halide in r²SCAN is typically 25 to 35% too narrow, by our tests."], "values": {"bulk_modulus_GPa": 84.8, "shear_modulus_GPa": 44.0, "young_modulus_GPa": 113, "poisson_ratio": 0.28, "elastically_stable": true, "elastic_constants_GPa": {"C11": 187, "C12": 67.0, "C13": 50.3, "C22": 154, "C23": 66.7, "C33": 93.5, "C44": 41.1, "C55": 46.7, "C66": 60.0}, "density_g_per_cm3": 3.99, "hydrostatic_bulk_modulus_GPa": 80.5, "bulk_modulus_bounds_GPa": [80.5, 89.1], "shear_modulus_bounds_GPa": [41.8, 46.2], "universal_anisotropy_index": 0.64, "bulk_over_shear_modulus": 1.93, "young_moduli_along_x_y_z_GPa": [151, 100, 61.7], "linear_compressibilities_along_x_y_z_per_TPa": [2.51, 1.97, 7.94], "longitudinal_sound_speed_km_per_s": 6.0, "transverse_sound_speed_km_per_s": 3.32, "mean_sound_speed_km_per_s": 3.7, "debye_temperature_K": 439, "minimum_lattice_thermal_conductivity_W_per_m_K": 1.1}, "structure": {"cell": {"a": 7.811, "b": 10.144, "c": 11.139}, "sites": [["La", "4a", 0, 0, 0.25], ["Zr", "8j", 0.1317, 0.3195, 0], ["F", "4d", 0.5, 0, 0], ["F", "8j", 0.1306, 0.7197, 0], ["F", "16k", 0.1027, 0.1869, 0.1353], ["F", "16k", 0.2371, 0.0772, 0.3725]], "relaxed_in": "r²SCAN", "starting_structure": "a calculated one from the Materials Project"}, "ground_state": {"method": "r²SCAN", "program": "dft", "energy_above_hull_meV_per_atom": 11, "magnetic_order": "none"}, "run_times": {"this_property": ["r²SCAN relaxation in a fixed cell for the elastic constants, 7 runs (28 atoms, 45 k-points): from 13 s (3 steps) to 25 s (6 steps) on 16 vCPUs (AMD EPYC), summing to 2.3 min."]}}